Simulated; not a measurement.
{"formula": "Mg2Sn", "space_group": "Fm-3m", "property": "point defect", "of": {"defect": "interstitial Li"}, "method": {"name": "r²SCAN supercell at one k-point, searched from several starting structures in PBEsol, corrected for its size, and set against HSE06's band edges", "program": "VASP 6.6.1, with our DFT code for the band edges and the permittivity, and pydefect 0.10.1 for the correction"}, "notes": ["Charges from +1 to −1 were calculated, in a supercell of 48 atoms whose images lie 11.7 Å apart. There, at one mean-value k-point, away from Γ, VASP relaxed four defect structures with PBEsol, and then, with r²SCAN, the best at each charge that the defect held. A relaxation stops, often at its first step in the second functional, once it is predicted to gain under 4 meV more in the first or 8 meV in the second, and that gain is counted. One that runs out of steps may have up to 50 meV left. The size correction (after Kumagai and Oba) uses a static permittivity of 22.", "Aligned by the mean electrostatic potential, HSE06's valence-band top lies 0.12 eV below r²SCAN's, and its conduction-band bottom 0.10 eV below r²SCAN's, whose gap is 0.17 eV with the supercell's settings. Unless it is said below, a deep level stays put while those edges move, so its depth changes by that edge's shift.", "Only the nearest neighbours are listed, so longer bonds may be left out.", "The values leave out spin–orbit coupling.", "The remaining notes are on the crystal's structure and ground state.", "With spin–orbit coupling a gap in r²SCAN is usually too narrow, so it needn't be nearer the real one than the gap without."], "caution": "The crystal's structure or ground state is in some doubt; see the notes after the results.", "values": {"host_band_gap_eV": 0.2, "stable_charges": [1, 0], "transition_levels": [{"charges": "+1/0", "above_valence_band_eV": 0.19, "below_conduction_band_eV": 0.01, "kind": "shallow donor"}], "formation_energy_with_fermi_level_at_valence_band_top_eV": {"+1": 0.03, "0": 0.23}, "formation_energy_with_fermi_level_in_mid_gap_eV": 0.13, "growth_for_these_energies": {"favours_the_defect": "most", "chemical_potentials_from_elements_at_0_K_eV": {"Li": -0.4}, "in_equilibrium_with": ["elemental Mg", "solid Li₂MgSn from the Materials Project"]}}, "structure": {"cell": {"a": 6.76}, "sites": [["Mg", "8c", 0.25, 0.25, 0.25], ["Sn", "4a", 0, 0, 0]], "relaxed_in": "r²SCAN", "starting_structure": "a measured one from the Crystallography Open Database"}, "ground_state": {"method": "r²SCAN", "program": "our DFT code", "energy_above_hull_meV_per_atom": 0, "magnetic_order": "none"}, "notes_on_the_results": {"notes": ["The level (+1/0) is shallow: no deeper state of its electron was found by a search that began in PBEsol, and a hydrogen-like model with a calculated band mass of 0.24 free-electron masses binds it by under 0.01 eV.", "At a charge of +1, it has 8 Mg at 3.01 Å and 6 Sn at 3.32 to 3.35 Å.", "From its element at 0 K, whatever else that would form, it costs 0.40 eV less.", "The remaining notes are on the crystal's structure and ground state.", "In r²SCAN, a gap as narrow as this crystal's is often half the real one, or less."], "on_the_method": {"known_error": "This sort of defect wasn't checked systematically, but donors' levels deeper than 0.1 eV were 0.4 eV from measured ones on average, and anion vacancies' 0.6 eV; formation energies were 0.5 eV off for Schottky and Frenkel pairs, nearly all in halides, and a like calculation of neutral oxygen vacancies was 0.8 eV off."}}, "run_times": {"this_property": ["Our DFT code, r²SCAN single point (3 atoms, 5×5×5 k-mesh): 3 s on 4 vCPUs (Intel Xeon 6975P-C).", "Our DFT code, HSE06 single point with band energies (3 atoms, 6×6×6 k-mesh, bands at 2 k-points): 15 s on 16 vCPUs (Intel Xeon).", "Our DFT code, r²SCAN single point with band energies (3 atoms, 6×6×6 k-mesh, bands at 4 k-points): 3 s on 4 vCPUs (AMD EPYC).", "Our DFT code, r²SCAN DFPT Γ-point phonons, permittivity and Born charges with their ground state (3 atoms, 6×6×6 k-mesh, 9×9×9 k-mesh for the density and further k-points of its own for the field's response): 38 s on 4 vCPUs (AMD EPYC).", "pydefect, finite-size charge corrections, 4 runs: 2 s each on 4 vCPUs (AMD EPYC), summing to 8 s.", "Its runs, timed or not, include those on the perfect crystal, and any on an element, but not those behind its hull of competing phases."]}}